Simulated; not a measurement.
{"material": "amorphous Y₂Zr₂O₇ on Si₃Ge", "family": "amorphous insulators on silicon, germanium and other cubic channels", "design": {"channel": "Si3Ge", "host": "Zr", "guest": "Y", "share": 0.5, "nitrogen": 0}, "what": "one periodic stack of amorphous Y₂Zr₂O₇ and Si₃Ge(001), with two interfaces", "formula": "Y20Zr20Ge24O86Si64", "method": "A stack is periodic, with two abrupt interfaces on Si₃Ge(001), and has no native oxide, interlayer, hydrogen or fixed charge. The insulator has just enough extra anions to take the electrons of the faces' cut bonds. The channel is an unstrained, ordered cell of eight atoms, and not a random alloy. The insulator was melted and quenched between the faces by the learned potential PET-MAD, with every mass set to 25 u, under restraints that keep the channel whole, its back bonds free of anions, the anions apart and the film unpolarised. Then r²SCAN relaxed it for up to about eight steps at one k-point, with the channel's inner planes held, and lined up the two sides by the potentials at their atoms. The insulator's edges are medians over 6 cells of the glass alone, which PET-MAD quenched and r²SCAN relaxed. They are from PBE0 with 1/ε∞ of exact exchange, in one snapshot of PET-MAD's zero-point and 300 K vibrations. The channel's edges are HSE06's at r²SCAN's lattice, with the valence edge raised as spin–orbit coupling raises r²SCAN's. The code is our DFT code, but for the channel's lattice and spin–orbit shift and the glass's ε∞, which are VASP's.", "check_against_measurements": {"summary": "This method failed its check, against internal photoemission from one group on 12 channels and photoemission from seven groups on silicon. Between channels, a change in the insulator's conduction edge over the channel's valence edge was 0.68 eV off (root mean square), where 0.5 was allowed and predicting no change gives 0.70. A change of insulator was 0.69 eV off for electrons, against 0.64, and 0.87 for holes, against 0.92. Without silica, both were about twice as far off as predicting no change. Against internal photoemission, the conduction edges of insulators other than silica lay 0.5 eV too low on silicon, on average, and 0.5 eV too high on germanium. Barriers for holes were 0.7 eV too high on average, and Al₂O₃'s and HfO₂'s on silicon 0.9 to 2.3 eV too high. Nine of the alloy channels weren't compared, SiGe among them. The channel's gap, which the barrier for electrons subtracts, is unchecked, as are the density, the permittivity and the bonds.", "properties": {}}, "caveats": ["The potential feels no long-range field, and it sets where the ions near the interface end up, and so the interface's dipole. Melting eight pairs again in r²SCAN moved their mean barriers by up to 0.7 eV, and the standard errors leave that out.", "A stack has a gap if r²SCAN gives it over 0.3 eV at its one k-point. The others are averaged in, and the mean is unsound if they are the majority.", "By our own rule, a cell is partly crystallised if its cations' strongest Bragg peak is over half a perfect crystal's. Glassy ones have 0.15 to 0.4 of it, and some lie between.", "The hybrid's gaps of these glasses can miss those of real films by about 2 eV either way. Silica's is 9.9 eV against a measured 8.9 (Afanas'ev and Stesmans, 2000)."], "against_photoemission": "This very pair wasn't compared. In the check's Y₂O₃ on Si, the insulator's conduction edge over the channel's valence edge is 0.13 eV below the median of 2 series of measurements (whose values span 0.4 eV), and the barrier for holes is 0.14 eV below the median of 2 series of measurements (whose values span 0.8 eV). In the check's ZrO₂ on Si, the insulator's conduction edge over the channel's valence edge is 0.57 eV below the median of 3 series of measurements (whose values span 1.0 eV), and the barrier for holes is 0.30 eV above the median of 3 series of measurements (whose values span 0.6 eV). This design may miss by another amount.", "this_stack": {"electron_barrier_ev": 1.744, "hole_barrier_ev": 3.067, "r2scan_gap_at_one_k_point_ev": 1.215}, "mean_of_all_stacks": {"electron_barrier_ev": 1.617, "hole_barrier_ev": 3.195, "percent_with_a_gap": 90.0}, "partly_crystallised": false, "strongest_bragg_peak_of_the_cations": 0.326, "mean_atom_of_the_channel_faces": {"bonds_to_insulator_anions": 2.062, "bonds_to_insulator_cations": 0.0, "bonds_along_the_face": 0.0, "share_with_under_four_bonds": 0.0}, "largest_force_left_ev_angstrom": 0.115, "quench_ps": 13.8, "structure_from_learned_potential": {"lattice_angstrom": [[10.99, 0.0, 0.0], [0.0, 10.99, 0.0], [0.0, 0.0, 30.375]], "sites_fractional": [["Si", 0.9776, 0.9813, 0.4543], ["Si", 0.2707, 0.2672, 0.4594], ["Si", 0.9556, 0.4563, 0.4556], ["Si", 0.26, 0.7608, 0.4491], ["Si", 0.4579, 0.9671, 0.4595], ["Si", 0.7544, 0.2503, 0.4496], ["Si", 0.4797, 0.4719, 0.4545], ["Si", 0.768, 0.7658, 0.4543], ["Ge", 0.1195, 0.365, 0.413], ["Si", 0.3723, 0.1232, 0.4125], ["Ge", 0.1193, 0.8742, 0.4076], ["Si", 0.3787, 0.6213, 0.409], ["Ge", 0.6175, 0.3674, 0.4071], ["Si", 0.877, 0.122, 0.4072], ["Ge", 0.6139, 0.8701, 0.4127], ["Si", 0.8715, 0.6178, 0.4108], ["Si", 0.0, 0.2466, 0.3624], ["Ge", 0.2483, 0.0029, 0.363], ["Si", 0.9961, 0.7435, 0.3632], ["Ge", 0.2451, 0.4986, 0.3642], ["Si", 0.4948, 0.2412, 0.3626], ["Ge", 0.7443, 0.9972, 0.3635], ["Si", 0.499, 0.7455, 0.3628], ["Ge", 0.7457, 0.4989, 0.3625], ["Si", 0.1236, 0.1264, 0.3166], ["Si", 0.3764, 0.3736, 0.3166], ["Si", 0.1236, 0.6264, 0.3166], ["Si", 0.3764, 0.8736, 0.3166], ["Si", 0.6236, 0.1264, 0.3166], ["Si", 0.8764, 0.3736, 0.3166], ["Si", 0.6236, 0.6264, 0.3166], ["Si", 0.8764, 0.8736, 0.3166], ["Si", 0.9986, 0.0014, 0.2724], ["Si", 0.2514, 0.2486, 0.2724], ["Si", 0.9986, 0.5014, 0.2724], ["Si", 0.2514, 0.7486, 0.2724], ["Si", 0.4986, 0.0014, 0.2724], ["Si", 0.7514, 0.2486, 0.2724], ["Si", 0.4986, 0.5014, 0.2724], ["Si", 0.7514, 0.7486, 0.2724], ["Ge", 0.1236, 0.3736, 0.2271], ["Si", 0.3764, 0.1264, 0.2271], ["Ge", 0.1236, 0.8736, 0.2271], ["Si", 0.3764, 0.6264, 0.2271], ["Ge", 0.6236, 0.3736, 0.2271], ["Si", 0.8764, 0.1264, 0.2271], ["Ge", 0.6236, 0.8736, 0.2271], ["Si", 0.8764, 0.6264, 0.2271], ["Si", 0.9986, 0.2486, 0.1809], ["Ge", 0.2514, 0.0014, 0.1809], ["Si", 0.9986, 0.7486, 0.1809], ["Ge", 0.2514, 0.5014, 0.1809], ["Si", 0.4986, 0.2486, 0.1809], ["Ge", 0.7514, 0.0014, 0.1809], ["Si", 0.4986, 0.7486, 0.1809], ["Ge", 0.7514, 0.5014, 0.1809], ["Si", 0.1236, 0.1264, 0.1357], ["Si", 0.3764, 0.3736, 0.1357], ["Si", 0.1236, 0.6264, 0.1357], ["Si", 0.3764, 0.8736, 0.1357], ["Si", 0.6236, 0.1264, 0.1357], ["Si", 0.8764, 0.3736, 0.1357], ["Si", 0.6236, 0.6264, 0.1357], ["Si", 0.8764, 0.8736, 0.1357], ["Si", 0.9975, 0.0016, 0.0895], ["Si", 0.2588, 0.2436, 0.0918], ["Si", 0.9994, 0.4981, 0.0914], ["Si", 0.2538, 0.7495, 0.0911], ["Si", 0.4999, 0.0002, 0.091], ["Si", 0.756, 0.2513, 0.0897], ["Si", 0.4991, 0.5006, 0.0894], ["Si", 0.752, 0.7521, 0.0915], ["Ge", 0.1291, 0.3654, 0.0494], ["Si", 0.3858, 0.129, 0.0432], ["Ge", 0.1216, 0.8663, 0.0453], ["Si", 0.3826, 0.6353, 0.044], ["Ge", 0.627, 0.3733, 0.0433], ["Si", 0.8882, 0.1379, 0.0421], ["Ge", 0.6131, 0.8641, 0.0464], ["Si", 0.8825, 0.6311, 0.047], ["Si", 0.0395, 0.2388, 0.9953], ["Ge", 0.2347, 0.0135, 0.0006], ["Si", 0.0272, 0.7168, 0.9987], ["Ge", 0.2366, 0.5102, 0.0037], ["Si", 0.5278, 0.2318, 0.9952], ["Ge", 0.7346, 0.0179, 0.0062], ["Si", 0.4987, 0.7313, 0.9861], ["Ge", 0.7392, 0.5284, 0.0004], ["O", 0.9869, 0.4952, 0.5065], ["O", 0.7809, 0.5032, 0.7618], ["O", 0.0681, 0.7438, 0.7495], ["O", 0.9471, 0.2119, 0.6938], ["O", 0.369, 0.8896, 0.7645], ["Y", 0.1088, 0.6243, 0.5438], ["O", 0.9775, 0.5116, 0.595], ["O", 0.0611, 0.5118, 0.6922], ["O", 0.2054, 0.2372, 0.6178], ["O", 0.1225, 0.0217, 0.749], ["O", 0.5146, 0.4976, 0.8758], ["Y", 0.7656, 0.3181, 0.7316], ["O", 0.0076, 0.022, 0.5047], ["O", 0.2611, 0.7054, 0.8678], ["Y", 0.9201, 0.6232, 0.7241], ["O", 0.72, 0.7627, 0.5947], ["Zr", 0.6125, 0.1256, 0.5453], ["Y", 0.4056, 0.7278, 0.804], ["Zr", 0.6165, 0.6258, 0.5453], ["O", 0.4515, 0.3402, 0.8192], ["Y", 0.3777, 0.1513, 0.624], ["O", 0.2385, 0.5079, 0.5762], ["O", 0.597, 0.8433, 0.6933], ["O", 0.3029, 0.9729, 0.8643], ["O", 0.5637, 0.4183, 0.7427], ["O", 0.4051, 0.0571, 0.6886], ["O", 0.737, 0.2658, 0.572], ["O", 0.9779, 0.7551, 0.5726], ["Y", 0.8916, 0.1682, 0.8442], ["Zr", 0.8888, 0.4632, 0.8233], ["O", 0.0114, 0.5836, 0.8739], ["O", 0.4642, 0.7198, 0.5476], ["Zr", 0.8592, 0.6476, 0.62], ["Y", 0.7247, 0.7761, 0.8183], ["O", 0.6314, 0.1661, 0.7455], ["O", 0.9354, 0.3006, 0.7826], ["Zr", 0.6003, 0.4573, 0.8116], ["O", 0.9895, 0.7825, 0.9546], ["O", 0.0068, 0.5528, 0.7891], ["Y", 0.8526, 0.1562, 0.6282], ["O", 0.9868, 0.009, 0.5988], ["O", 0.3739, 0.3738, 0.469], ["O", 0.2197, 0.4219, 0.8637], ["Zr", 0.0457, 0.1938, 0.7466], ["Zr", 0.3985, 0.867, 0.6967], ["O", 0.7294, 0.7997, 0.8918], ["O", 0.3874, 0.1364, 0.7918], ["O", 0.8248, 0.8101, 0.7523], ["O", 0.2343, 0.8105, 0.6779], ["O", 0.2522, 0.4468, 0.9484], ["Zr", 0.3841, 0.3935, 0.9052], ["Y", 0.8775, 0.9043, 0.5462], ["Y", 0.6002, 0.6111, 0.7182], ["Y", 0.5868, 0.1355, 0.8155], ["O", 0.9242, 0.8144, 0.8332], ["Zr", 0.6342, 0.9002, 0.6285], ["O", 0.7874, 0.9658, 0.9543], ["O", 0.8974, 0.0617, 0.7766], ["O", 0.6302, 0.6562, 0.9834], ["Y", 0.2164, 0.6292, 0.7164], ["O", 0.4961, 0.8122, 0.8678], ["O", 0.5571, 0.5183, 0.4968], ["Y", 0.1019, 0.8556, 0.625], ["O", 0.74, 0.0173, 0.6617], ["O", 0.4183, 0.6875, 0.7224], ["O", 0.1527, 0.1512, 0.8279], ["Y", 0.7149, 0.9755, 0.7329], ["O", 0.4931, 0.0013, 0.5107], ["O", 0.4787, 0.3003, 0.6587], ["O", 0.7181, 0.0862, 0.8681], ["Y", 0.649, 0.6152, 0.9093], ["Zr", 0.1147, 0.6754, 0.8236], ["Zr", 0.3584, 0.6139, 0.6068], ["O", 0.0132, 0.0528, 0.8895], ["O", 0.2406, 0.7557, 0.5823], ["Zr", 0.3546, 0.8107, 0.9073], ["O", 0.5257, 0.5307, 0.6008], ["Zr", 0.2571, 0.0014, 0.7965], ["O", 0.5037, 0.2464, 0.5746], ["O", 0.0091, 0.3304, 0.9559], ["O", 0.2168, 0.2861, 0.7527], ["Zr", 0.9889, 0.892, 0.7758], ["O", 0.3505, 0.8652, 0.4728], ["O", 0.2957, 0.5327, 0.6591], ["O", 0.7344, 0.3142, 0.6586], ["O", 0.1373, 0.136, 0.9744], ["O", 0.6835, 0.1715, 0.4864], ["O", 0.2143, 0.2108, 0.503], ["O", 0.87, 0.8749, 0.4671], ["O", 0.4483, 0.8091, 0.6272], ["Zr", 0.3854, 0.8822, 0.5659], ["O", 0.2561, 0.9997, 0.5858], ["Zr", 0.6056, 0.3614, 0.615], ["O", 0.747, 0.5108, 0.5751], ["Y", 0.4494, 0.2427, 0.7264], ["O", 0.9658, 0.345, 0.869], ["O", 0.762, 0.5971, 0.6732], ["Zr", 0.2732, 0.2912, 0.8165], ["O", 0.1424, 0.863, 0.8159], ["O", 0.4242, 0.6611, 0.9444], ["O", 0.4774, 0.3103, 0.9539], ["O", 0.7181, 0.3151, 0.8185], ["O", 0.9781, 0.2707, 0.5819], ["Y", 0.1196, 0.1361, 0.5605], ["Y", 0.135, 0.4177, 0.6334], ["O", 0.1825, 0.6913, 0.4852], ["Zr", 0.0769, 0.447, 0.9081], ["O", 0.2572, 0.9556, 0.9452], ["Y", 0.9126, 0.8812, 0.9044], ["O", 0.7351, 0.0149, 0.5741], ["O", 0.1121, 0.6022, 0.9816], ["O", 0.8485, 0.3516, 0.4755], ["O", 0.7434, 0.562, 0.8468], ["O", 0.9618, 0.7441, 0.66], ["O", 0.5103, 0.0074, 0.5939], ["O", 0.7764, 0.5024, 0.9455], ["O", 0.2545, 0.6085, 0.7882], ["O", 0.3184, 0.2236, 0.8884], ["Y", 0.625, 0.9593, 0.9135], ["O", 0.6167, 0.1206, 0.9775], ["Zr", 0.8776, 0.394, 0.5532], ["Zr", 0.1937, 0.0864, 0.8973], ["O", 0.5806, 0.6434, 0.7903], ["O", 0.6311, 0.9442, 0.7968], ["O", 0.7302, 0.7261, 0.5042], ["O", 0.4939, 0.8654, 0.96]]}, "structure_after_r2scan": {"lattice_angstrom": [[10.99, 0.0, 0.0], [0.0, 10.99, 0.0], [0.0, 0.0, 30.375]], "sites_fractional": [["Si", 0.9776, 0.9843, 0.4532], ["Si", 0.2708, 0.2708, 0.4585], ["Si", 0.9558, 0.4617, 0.4546], ["Si", 0.2612, 0.7637, 0.4483], ["Si", 0.4578, 0.9707, 0.4581], ["Si", 0.7555, 0.2535, 0.4484], ["Si", 0.4789, 0.4756, 0.4536], ["Si", 0.7684, 0.7695, 0.4535], ["Ge", 0.1187, 0.3684, 0.4128], ["Si", 0.3723, 0.1265, 0.4121], ["Ge", 0.1196, 0.8764, 0.4072], ["Si", 0.3794, 0.6245, 0.4086], ["Ge", 0.617, 0.3703, 0.4068], ["Si", 0.8781, 0.125, 0.4066], ["Ge", 0.6136, 0.8724, 0.4126], ["Si", 0.8714, 0.6214, 0.4104], ["Si", 0.0014, 0.2485, 0.3618], ["Ge", 0.2498, 0.0044, 0.3624], ["Si", 0.9971, 0.7452, 0.3626], ["Ge", 0.2462, 0.5001, 0.3639], ["Si", 0.4955, 0.2424, 0.362], ["Ge", 0.7452, 0.9984, 0.3632], ["Si", 0.4998, 0.7468, 0.3622], ["Ge", 0.7468, 0.5002, 0.3619], ["Si", 0.1236, 0.1264, 0.3166], ["Si", 0.3764, 0.3736, 0.3166], ["Si", 0.1236, 0.6264, 0.3166], ["Si", 0.3764, 0.8736, 0.3166], ["Si", 0.6236, 0.1264, 0.3166], ["Si", 0.8764, 0.3736, 0.3166], ["Si", 0.6236, 0.6264, 0.3166], ["Si", 0.8764, 0.8736, 0.3166], ["Si", 0.9986, 0.0014, 0.2724], ["Si", 0.2514, 0.2486, 0.2724], ["Si", 0.9986, 0.5014, 0.2724], ["Si", 0.2514, 0.7486, 0.2724], ["Si", 0.4986, 0.0014, 0.2724], ["Si", 0.7514, 0.2486, 0.2724], ["Si", 0.4986, 0.5014, 0.2724], ["Si", 0.7514, 0.7486, 0.2724], ["Ge", 0.1236, 0.3736, 0.2271], ["Si", 0.3764, 0.1264, 0.2271], ["Ge", 0.1236, 0.8736, 0.2271], ["Si", 0.3764, 0.6264, 0.2271], ["Ge", 0.6236, 0.3736, 0.2271], ["Si", 0.8764, 0.1264, 0.2271], ["Ge", 0.6236, 0.8736, 0.2271], ["Si", 0.8764, 0.6264, 0.2271], ["Si", 0.9986, 0.2486, 0.1809], ["Ge", 0.2514, 0.0014, 0.1809], ["Si", 0.9986, 0.7486, 0.1809], ["Ge", 0.2514, 0.5014, 0.1809], ["Si", 0.4986, 0.2486, 0.1809], ["Ge", 0.7514, 0.0014, 0.1809], ["Si", 0.4986, 0.7486, 0.1809], ["Ge", 0.7514, 0.5014, 0.1809], ["Si", 0.1236, 0.1264, 0.1357], ["Si", 0.3764, 0.3736, 0.1357], ["Si", 0.1236, 0.6264, 0.1357], ["Si", 0.3764, 0.8736, 0.1357], ["Si", 0.6236, 0.1264, 0.1357], ["Si", 0.8764, 0.3736, 0.1357], ["Si", 0.6236, 0.6264, 0.1357], ["Si", 0.8764, 0.8736, 0.1357], ["Si", 0.9972, 0.0014, 0.0898], ["Si", 0.2575, 0.2444, 0.0917], ["Si", 0.9992, 0.498, 0.0915], ["Si", 0.2538, 0.7492, 0.091], ["Si", 0.4998, 0.9998, 0.0908], ["Si", 0.755, 0.2518, 0.0897], ["Si", 0.4983, 0.5007, 0.0893], ["Si", 0.7504, 0.7527, 0.0916], ["Ge", 0.127, 0.3651, 0.0488], ["Si", 0.3828, 0.1275, 0.0429], ["Ge", 0.1203, 0.8663, 0.0456], ["Si", 0.3811, 0.6343, 0.0431], ["Ge", 0.6248, 0.3727, 0.043], ["Si", 0.8857, 0.136, 0.042], ["Ge", 0.6119, 0.8635, 0.0454], ["Si", 0.8794, 0.6297, 0.0475], ["Si", 0.0363, 0.2372, 0.9957], ["Ge", 0.2326, 0.0116, 0.0008], ["Si", 0.0231, 0.7177, 1.0], ["Ge", 0.234, 0.5101, 0.0035], ["Si", 0.5242, 0.2302, 0.9955], ["Ge", 0.7318, 0.0178, 0.0061], ["Si", 0.4992, 0.7323, 0.987], ["Ge", 0.7383, 0.5271, 0.0006], ["O", 0.9876, 0.5, 0.5056], ["O", 0.7781, 0.5029, 0.7604], ["O", 0.0646, 0.7438, 0.7484], ["O", 0.9385, 0.2074, 0.6943], ["O", 0.3634, 0.8905, 0.7635], ["Y", 0.1088, 0.6294, 0.5429], ["O", 0.9765, 0.5153, 0.594], ["O", 0.0602, 0.515, 0.6905], ["O", 0.2027, 0.2407, 0.617], ["O", 0.117, 0.0195, 0.7489], ["O", 0.5134, 0.4923, 0.8761], ["Y", 0.7609, 0.3165, 0.7311], ["O", 0.0082, 0.0245, 0.5039], ["O", 0.2581, 0.7029, 0.8678], ["Y", 0.9179, 0.6234, 0.7227], ["O", 0.72, 0.769, 0.5938], ["Zr", 0.6123, 0.1313, 0.5444], ["Y", 0.4032, 0.7291, 0.803], ["Zr", 0.6159, 0.6307, 0.5443], ["O", 0.4454, 0.3407, 0.8185], ["Y", 0.3747, 0.1546, 0.6226], ["O", 0.2388, 0.5144, 0.5755], ["O", 0.5938, 0.8493, 0.6917], ["O", 0.2953, 0.9712, 0.8641], ["O", 0.5604, 0.416, 0.7423], ["O", 0.4017, 0.0597, 0.6872], ["O", 0.7342, 0.273, 0.5715], ["O", 0.9771, 0.7596, 0.5718], ["Y", 0.8857, 0.1661, 0.8444], ["Zr", 0.8855, 0.4622, 0.822], ["O", 0.0079, 0.5808, 0.873], ["O", 0.4635, 0.7248, 0.547], ["Zr", 0.8581, 0.6514, 0.6186], ["Y", 0.7209, 0.7739, 0.8177], ["O", 0.6267, 0.1641, 0.7446], ["O", 0.93, 0.2999, 0.7821], ["Zr", 0.5958, 0.455, 0.8119], ["O", 0.9844, 0.7821, 0.9555], ["O", 0.004, 0.5522, 0.7881], ["Y", 0.8501, 0.1592, 0.627], ["O", 0.9853, 0.0129, 0.5978], ["O", 0.3729, 0.3784, 0.4686], ["O", 0.2151, 0.4188, 0.8632], ["Zr", 0.0392, 0.191, 0.7467], ["Zr", 0.3974, 0.8693, 0.6958], ["O", 0.725, 0.7976, 0.8911], ["O", 0.3822, 0.1351, 0.7918], ["O", 0.8213, 0.8087, 0.7516], ["O", 0.2331, 0.8131, 0.6765], ["O", 0.2481, 0.4477, 0.9477], ["Zr", 0.3796, 0.3908, 0.905], ["Y", 0.8761, 0.9083, 0.5453], ["Y", 0.5978, 0.606, 0.7176], ["Y", 0.5817, 0.1322, 0.8145], ["O", 0.9201, 0.8114, 0.8328], ["Zr", 0.6322, 0.9045, 0.6274], ["O", 0.7826, 0.9632, 0.9539], ["O", 0.8923, 0.0601, 0.777], ["O", 0.6308, 0.6555, 0.9838], ["Y", 0.2145, 0.6334, 0.7152], ["O", 0.4913, 0.8137, 0.8665], ["O", 0.5557, 0.5224, 0.4964], ["Y", 0.1001, 0.8597, 0.6239], ["O", 0.7393, 0.0197, 0.6608], ["O", 0.4184, 0.69, 0.7212], ["O", 0.1471, 0.1491, 0.8276], ["Y", 0.7139, 0.9755, 0.732], ["O", 0.4942, 0.0068, 0.5091], ["O", 0.4747, 0.3034, 0.6579], ["O", 0.7116, 0.0844, 0.8673], ["Y", 0.6452, 0.6126, 0.9098], ["Zr", 0.1121, 0.6732, 0.8233], ["Zr", 0.3582, 0.6214, 0.606], ["O", 0.0071, 0.0502, 0.8892], ["O", 0.2394, 0.7611, 0.581], ["Zr", 0.3528, 0.8081, 0.9073], ["O", 0.5255, 0.5369, 0.6008], ["Zr", 0.2512, 1.0, 0.7965], ["O", 0.502, 0.2502, 0.5742], ["O", 0.0074, 0.3261, 0.9552], ["O", 0.2101, 0.2837, 0.7524], ["Zr", 0.9848, 0.8894, 0.7757], ["O", 0.3501, 0.8697, 0.4722], ["O", 0.2955, 0.5384, 0.658], ["O", 0.7297, 0.3162, 0.6581], ["O", 0.1336, 0.1331, 0.9752], ["O", 0.6863, 0.1754, 0.4858], ["O", 0.2157, 0.2154, 0.5028], ["O", 0.8698, 0.8789, 0.4663], ["O", 0.4453, 0.8149, 0.6259], ["Zr", 0.3846, 0.8877, 0.5638], ["O", 0.2553, 0.0048, 0.584], ["Zr", 0.6023, 0.3658, 0.6143], ["O", 0.7473, 0.5176, 0.5736], ["Y", 0.4453, 0.2414, 0.7251], ["O", 0.9605, 0.3433, 0.8681], ["O", 0.7597, 0.6003, 0.6718], ["Zr", 0.2682, 0.2887, 0.816], ["O", 0.1386, 0.8601, 0.8157], ["O", 0.4284, 0.6599, 0.9437], ["O", 0.4733, 0.3075, 0.9537], ["O", 0.7119, 0.3121, 0.8175], ["O", 0.9756, 0.274, 0.5802], ["Y", 0.1176, 0.14, 0.559], ["Y", 0.1364, 0.423, 0.6318], ["O", 0.1838, 0.6937, 0.4845], ["Zr", 0.0724, 0.4436, 0.9074], ["O", 0.2538, 0.9534, 0.9451], ["Y", 0.9083, 0.8777, 0.9045], ["O", 0.7352, 0.022, 0.5733], ["O", 0.11, 0.6045, 0.9832], ["O", 0.8488, 0.3572, 0.4739], ["O", 0.7396, 0.5593, 0.8464], ["O", 0.961, 0.7469, 0.6589], ["O", 0.5096, 0.012, 0.5924], ["O", 0.7722, 0.4991, 0.9455], ["O", 0.2522, 0.6109, 0.7868], ["O", 0.3125, 0.2211, 0.8883], ["Y", 0.6213, 0.9578, 0.9133], ["O", 0.6143, 0.1196, 0.978], ["Zr", 0.8765, 0.3988, 0.5518], ["Zr", 0.1881, 0.0841, 0.8977], ["O", 0.5767, 0.6408, 0.7897], ["O", 0.6275, 0.9416, 0.7953], ["O", 0.7304, 0.7311, 0.5036], ["O", 0.4901, 0.8653, 0.9592]]}, "definitions": "The barrier for holes is the channel's valence edge less the insulator's, and that for electrons is the insulator's conduction edge less the channel's. By our own rule, the glass's valence edge passes over one filled level for every 20 anions, which in oxides usually puts it 0.2 to 0.7 eV under the highest, and with nitrogen can put it further. Its conduction edge passes over up to as many empty levels that are spread over fewer than ten atoms.", "run_times": ["r²SCAN and HSE06 on the channel's crystal in our DFT code (8 atoms): 120 s on 16 vCPUs (Intel Xeon).", "melt, quench and vibrations of the glass with PET-MAD, 6 runs (99 atoms): 1,968 to 2,516 s each on 4 vCPUs (AMD EPYC).", "r²SCAN relaxation of the glass in our DFT code, 6 runs (99 atoms): 97 to 996 s each on 16 vCPUs (AMD EPYC, Intel Xeon).", "levels of the glass in our DFT code, once with HSE06 and twice with dielectric-dependent PBE0, 6 runs (99 atoms): 216 to 471 s each on 16 vCPUs (AMD EPYC, Intel Xeon).", "melt and quench of the insulator on the channel with PET-MAD, 10 runs (214 atoms): 578 to 1,156 s each on 16 vCPUs (AMD EPYC, Intel Xeon).", "r²SCAN relaxation of the stack in our DFT code, 10 runs (214 atoms): 105 to 393 s each on 16 vCPUs (AMD EPYC, Intel Xeon)."]}